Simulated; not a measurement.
{"formula": "La3Cu2Au3", "space_group": "Cmcm", "property": "electric field gradients and quadrupole couplings", "method": {"name": "r²SCAN", "program": "dft", "known_error": "These runs use's own PAW data, which differ from the ground state's."}, "notes": ["The gradients are for atoms at rest. Vzz is the tensor's principal value of largest size. A coupling is the size of eQVzz/h, for the isotope's tabulated quadrupole moment Q (Stone, IAEA, INDC(NDS)-0833, 2021). A site's number counts its element's sites in the structure's order.", "Spin–orbit coupling is left out, which can move the gradients at and beside Au. In our tests it moved some heavy elements' by next to nothing, and Bi's in Bi₂Se₃ by over half."], "caution": "Some of these results are doubtful; see the notes after them.", "values": {"sites": {"La1": {"Vzz_1e21_V_per_m2": -6.76, "asymmetry": 0.69, "isotope": "139La", "quadrupole_coupling_size_MHz": 33.7, "highest_NQR_line_MHz": 6.86}, "La2": {"Vzz_1e21_V_per_m2": 4.54, "asymmetry": 0.64, "isotope": "139La", "quadrupole_coupling_size_MHz": 22.6, "highest_NQR_line_MHz": 4.64}, "Cu": {"Vzz_1e21_V_per_m2": 5.88, "asymmetry": 0.09, "isotope": "63Cu", "quadrupole_coupling_size_MHz": 31.3, "highest_NQR_line_MHz": 15.7}, "Au1": {"Vzz_1e21_V_per_m2": -24.7, "asymmetry": 0.17, "Vzz_axis": "along c", "isotope": "197Au", "quadrupole_coupling_size_MHz": 327, "highest_NQR_line_MHz": 164}, "Au2": {"Vzz_1e21_V_per_m2": 25.6, "asymmetry": 0.08, "Vzz_axis": "at 84° to its shortest bond (to Cu)", "isotope": "197Au", "quadrupole_coupling_size_MHz": 339, "highest_NQR_line_MHz": 170}}}, "structure": {"cell": {"a": 4.442, "b": 10.84, "c": 15.738}, "sites": [["La", "4c", 0, 0.1296, 0.25], ["La", "8f", 0, 0.399, 0.096], ["Cu", "8f", 0, 0.3006, 0.6095], ["Au", "4c", 0, 0.8406, 0.25], ["Au", "8f", 0, 0.1115, 0.0492]], "relaxed_in": "r²SCAN", "starting_structure": "a calculated one from the Alexandria database"}, "ground_state": {"method": "r²SCAN", "program": "dft", "energy_above_hull_meV_per_atom": 31, "magnetic_order": "none"}, "notes_on_the_results": {"notes": ["By Löwdin's projections in the DFT code, Au1's d orbitals hold 9.60 electrons, and dxy + dx²−y² − (dxz + dyz)/2 − dz² is −0.01, with z along the axis of Vzz; Au2's d orbitals hold 9.62 electrons, and dxy + dx²−y² − (dxz + dyz)/2 − dz² is 0.00, with z along the axis of Vzz. These counts move charge from anions to cations, so they compare only between sites with like neighbours, and to about 0.03 electron. A positive imbalance makes Vzz more positive, but uneven p orbitals, which aren't counted, often outweigh it.", "The gradient at Au1 and Au2 is less sure than the known error says. Those of linear gold(I) were 11 to 38% too small, and those of square-planar gold(III) up to 1.9 mm/s off, most of all where the measured one is near zero.", "At La1, La2 and Cu, a coarser mesh of k-points may change the gradient by up to a quarter, or by 0.04 × 10²¹ V/m² where it is small."]}, "run_times": {"this_property": ["r²SCAN single point with electric field gradients (16 atoms, 480 k-points): 7.4 min on 4 vCPUs (Intel Xeon).", "r²SCAN single point with electric field gradients on a coarser k-mesh as a check (16 atoms, 288 k-points): 1.9 min on 4 vCPUs (Intel Xeon).", "r²SCAN single point (16 atoms, 288 k-points): 27 s on 16 vCPUs (AMD EPYC).", "Together these used 44 vCPU-minutes."]}}